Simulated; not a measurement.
{"formula": "CdGeAs2", "space_group": "I-42d", "property": "relaxed structure and ground state", "method": {"name": "r²SCAN0", "program": "dft", "in_general": "The crystal is relaxed with density functional theory in a plane-wave PAW code, using r²SCAN0, a hybrid of r²SCAN with a quarter of exact exchange, with spin. DFT starts from a learned potential's guess (PET-MAD or PET-OMat) where that lies near the starting structure, and from the starting structure too where the guess goes far. A few collinear magnetic orders are tried wherever a moment survives, and the relaxation keeps the starting symmetry unless such an order lowers it. All this is at 0 K, for perfectly ordered crystals, without zero-point energy, spin–orbit coupling, a Hubbard U or long-range dispersion forces. Here r²SCAN relaxes each crystal first and searches its magnetic orders. r²SCAN0 then relaxes it again on a coarser k-mesh, and its energy is corrected to the usual mesh by the change that r²SCAN shows between the two. In HSE06, where we tested it, that leaves an error of about 2 meV per atom in an insulator, and up to 20 in a metal. Where both functionals give a crystal no moments and a gap of over 0.15 eV, and r²SCAN shows that the coarser mesh displaces its structure, that is corrected in the same way.", "caveats": ["r²SCAN0 is meant for wide gaps. In our tests, those that it put under 5 eV were 0.8 eV too wide on average."]}, "structure": {"cell": {"a": 5.947, "c": 11.215}, "sites": [["Cd", "4a", 0, 0, 0], ["Ge", "4b", 0, 0, 0.5], ["As", "8d", 0.2804, 0.25, 0.125]], "relaxed_in": "r²SCAN0", "starting_structure": "a calculated one from the Materials Project", "before_relaxation": {"space_group": "I-42d", "cell": {"a": 5.978, "c": 11.329}, "sites": [["Cd", "4a", 0, 0, 0], ["Ge", "4b", 0, 0, 0.5], ["As", "8d", 0.2788, 0.25, 0.125]]}}, "values": {"volume_Å3_per_atom": 24.79, "density_g_per_cm3": 5.61, "formation_energy_eV_per_atom": -0.184, "band_gap_eV": 1.36, "least_direct_gap_eV": 1.36, "magnetic_order": "none"}, "notes_on_the_results": {"notes": ["Relaxed CdGeAs₂: space group I-42d, 8 atoms in the primitive cell, 24.79 Å³ per atom, 5.61 g/cm³", "Neighbours: Cd has 4 As at 2.64 Å [CdAs₄ tetrahedron, angles 106 to 116°]. Ge has 4 As at 2.43 Å [GeAs₄ tetrahedron]. As has 2 Ge at 2.43 Å and 2 Cd at 2.64 Å.", "Formation energy: −0.184 eV per atom, from hcp Cd (space group P6_3/mmc), Ge (space group Fd-3m) and grey As (space group R-3m).", "Magnetism: no moments.", "r²SCAN had relaxed the crystal to 25.26 Å³ per atom.", "Band gap (r²SCAN0): 1.36 eV, direct, at Γ. On this structure r²SCAN's gap is 0.23 eV, and direct. r²SCAN0 is meant for wide gaps. In our tests, those that it put under 5 eV were 0.8 eV too wide on average."]}, "run_times": {"this_calculation": ["r²SCAN single point, 7 runs (8 atoms): from 4 s (75 k-points) to 28 s (75 k-points, spin-polarised) on 4 vCPUs, summing to 86 s.", "r²SCAN relaxation (8 atoms, 200 k-points, 4 steps): 80 s on 4 vCPUs (Intel Xeon).", "r²SCAN0 relaxation (8 atoms, 75 k-points, 4 steps): 4.0 min on 16 vCPUs (Intel Xeon).", "r²SCAN single point with band energies, 3 runs (8 atoms, 147 k-points): from 7 s (bands at 3 k-points) to 17 s (bands at 70 k-points) on 4 vCPUs (AMD EPYC), summing to 31 s.", "r²SCAN0 single point (8 atoms, 75 k-points): 21 s on 16 vCPUs (AMD EPYC).", "Together these used 82 vCPU-minutes."]}}